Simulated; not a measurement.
{"material": "amorphous SiO₂/largely crystalline HfO₂ with an oxide layer of 75% Ga and 25% Nd", "family": "dipole layers between amorphous silica and largely crystalline hafnia", "design": {"dopant": "Ga", "codopant": "Nd", "share": 25}, "added_cations_1e14_per_cm2": {"Ga": 5.44, "Nd": 1.81}, "method": "Learned potentials made this structure. NEP89 quenched the two films, and PET-MAD relaxed them, and then, with every mass set to 25 u, melted the middle of the stack at 5000 K, held it at 3200 K for 4.5 ps, cooled it to 1400 K in 9 ps and then to 100 K, and relaxed it. r²SCAN in our DFT code at 500 eV (PAW, Γ point, dipole correction) then relaxed it for up to 12 steps, towards 0.12 eV/Å. Atoms tagged 0 stayed where the potentials put them, and those tagged 2 moved as one body. The undoped stacks' and crystalline oxides' values were calculated beforehand in our DFT code, with the same PAW files. A threshold shift is the vacuum step of a blank, which is the same stack with a layer of HfO₂, less this stack's. The learned potential is poor for open 4f shells, so it melted La in place of Nd, and only the DFT relaxation tells the two apart. There Nd is trivalent, with its 4f electrons held in the core, so their levels are left out of the gap.", "check_against_measurements": "This method missed its check: for six elements, differences between mean shifts were 0.32 V off, where 0.25 was allowed and predicting no change gives 0.44. That supports a large change's direction, and not its size. The other quantities are unchecked. No measured shift was compared for Ga. No measured shift was compared for Nd.", "limits": "There is no silicon channel, gate metal or fixed charge, and the layer was put at the interface by hand. The potentials have no explicit long-range electrostatics. PET-MAD's energies favour large dipoles more than r²SCAN's do, so it probably exaggerates differences between layers. The slab's free faces can set its gap. The melt's height is fixed by an assumed volume for each oxide, which the added thickness mostly repeats.", "note": "This is one small glass. Its step scatters from glass to glass by 0.6 to 1.2 V, depending on the layer, so only the mean of many is a prediction. A state's shares are as our DFT code divides it among the atoms, and another division would give other shares.", "caution": "Some of these results are doubtful; see the notes after them.", "zero_of_the_shifts": "The blank only adds HfO₂ to HfO₂, which should shift nothing, yet its vacuum step lies 0.26 ± 0.05 V from that of the stack with no layer, for an unknown cause. So the zero of these shifts is unsure by about that much, and those from the blank were mostly more negative than the measured ones. This layer's mean shift is negative from the blank and positive from the stack with no layer, so the calculation doesn't show which way it moves a threshold.", "threshold_shift_of_all_cells_V": {"mean": -0.177, "standard_error": 0.075, "cells": 128, "mean_from_the_stack_with_no_layer": 0.088}, "r2SCAN": {"vacuum_step_hafnia_less_silica_eV": -2.239, "slab_gap_eV": 3.161, "highest_filled_state_shares": {"O": 0.96, "Si": 0.03, "Hf": 0.0, "Ga": 0.01, "Nd": 0.01}, "lowest_empty_state_shares": {"O": 0.43, "Si": 0.0, "Hf": 0.57, "Ga": 0.0, "Nd": 0.0}, "threshold_shift_V": 1.263, "largest_force_left_eV_per_angstrom": 0.078, "dopants": {"Ga": {"effective_coordination_number": 4.04, "oxygen_bond_angstrom": 1.851, "share_of_its_oxygens_on_Si": 0.32, "share_of_its_oxygens_on_Hf": 0.63}, "Nd": {"effective_coordination_number": 5.21, "oxygen_bond_angstrom": 2.385, "share_of_its_oxygens_on_Si": 0.64, "share_of_its_oxygens_on_Hf": 0.27}}, "Si_O_Si_bridges": 43, "oxygens_on_one_Si": 10, "O_O_bonds": 0}, "structure_from_the_learned_potentials": {"cell_angstrom": [10.5, 10.5, 29.0], "elements": "O O O O O O Si O Si Si Si O O O O O Si Si Si O O O O O O Si Si Si O O O Si O O O O Si O O O O Si O O O O Si Si O O Si Si O O Si O O O O O Si Si Si Si O O O Si O O O Si O O Hf O O Hf O Hf O O O Hf O Hf O O O O Hf O Hf Hf Hf Hf O O O O O O Hf O O O Hf O Hf O O O O Hf O O Hf Hf O O O Hf O O Hf O Hf O O O Hf Hf O O O Hf Hf O O O O Hf O O O O Ga Ga O O O Ga O O Ga O O O Ga Nd O Ga O Nd", "tags": "10111001101101000101001001100010000101111001000010001111001111100101010121112212222122111221211121121122211112112222121221122112211122122111222111111111111111111111", "positions_angstrom": [[8.05, 2.754, 9.788], [5.072, 6.774, 6.596], [3.466, 4.952, 11.123], [7.612, 4.54, 11.581], [0.612, 8.455, 12.319], [7.881, 7.636, 6.259], [1.552, 8.604, 6.602], [5.585, 9.217, 10.542], [3.192, 5.964, 9.8], [4.148, 9.952, 6.434], [8.065, 0.326, 11.792], [4.285, 7.175, 9.907], [2.979, 3.093, 6.504], [1.779, 0.346, 12.253], [3.766, 5.393, 8.326], [9.77, 1.144, 8.691], [4.413, 2.364, 6.735], [5.538, 9.376, 12.171], [8.202, 1.289, 9.095], [3.879, 4.802, 13.845], [1.189, 4.68, 8.086], [5.832, 3.13, 6.427], [7.62, 1.796, 12.279], [2.469, 7.542, 7.466], [9.342, 5.638, 5.538], [0.953, 7.18, 13.229], [3.314, 0.847, 12.014], [9.357, 4.074, 5.985], [6.7, 7.83, 8.451], [0.802, 9.751, 7.465], [1.57, 6.319, 9.823], [0.252, 5.694, 8.946], [4.373, 0.968, 5.887], [9.897, 6.681, 7.946], [2.63, 5.498, 6.003], [6.72, 6.873, 10.948], [3.447, 0.871, 8.888], [7.875, 1.522, 15.557], [0.633, 9.874, 10.077], [1.613, 4.011, 13.053], [6.112, 5.588, 13.429], [7.42, 2.819, 6.707], [1.883, 1.278, 8.705], [4.709, 7.05, 15.28], [0.444, 3.66, 5.897], [4.423, 2.023, 8.324], [1.805, 4.212, 6.629], [0.62, 0.262, 8.705], [7.037, 9.871, 12.568], [3.784, 10.035, 8.027], [9.432, 7.019, 6.406], [6.34, 7.835, 6.873], [3.706, 2.302, 12.464], [9.662, 5.002, 9.874], [5.829, 7.75, 9.893], [10.231, 6.07, 13.295], [8.34, 2.939, 5.299], [7.462, 1.465, 7.64], [2.338, 6.577, 12.716], [3.696, 0.67, 10.438], [2.767, 5.01, 12.678], [6.682, 6.894, 12.604], [5.04, 5.593, 14.695], [3.541, 6.37, 7.052], [8.438, 3.956, 7.383], [7.797, 0.181, 10.174], [2.795, 9.296, 5.729], [8.79, 3.894, 10.724], [5.598, 9.187, 6.309], [9.613, 0.056, 12.132], [0.24, 7.899, 5.862], [0.555, 9.946, 11.698], [7.825, 3.205, 21.683], [10.327, 1.3, 16.342], [2.808, 6.584, 19.389], [6.599, 8.93, 19.712], [7.824, 10.206, 21.684], [3.986, 1.452, 22.18], [10.312, 7.244, 17.199], [1.321, 6.701, 23.275], [7.869, 1.454, 23.64], [10.353, 6.703, 21.881], [10.352, 3.202, 21.883], [6.822, 5.26, 17.437], [2.616, 4.951, 23.651], [1.321, 3.201, 23.276], [8.056, 10.064, 17.517], [6.6, 4.886, 19.708], [6.533, 0.972, 19.36], [7.868, 4.953, 23.638], [6.576, 3.2, 23.27], [5.342, 3.145, 18.345], [9.238, 4.952, 22.168], [3.495, 2.973, 19.153], [9.941, 6.77, 19.092], [8.285, 10.269, 19.355], [0.175, 1.451, 23.696], [3.753, 4.893, 20.001], [1.738, 9.771, 16.364], [5.429, 1.45, 23.701], [4.92, 9.542, 17.369], [2.686, 10.214, 18.867], [1.322, 10.2, 23.276], [0.174, 4.952, 23.697], [2.575, 6.704, 21.694], [7.943, 6.725, 18.616], [9.142, 7.163, 14.97], [9.307, 4.953, 20.08], [7.112, 2.938, 19.543], [10.351, 10.201, 21.884], [9.138, 9.067, 15.099], [4.127, 1.397, 20.12], [5.099, 10.201, 21.888], [6.575, 6.7, 23.269], [2.616, 1.454, 23.652], [5.428, 8.45, 23.701], [4.891, 10.065, 19.262], [9.239, 1.452, 22.168], [10.363, 3.763, 17.444], [2.574, 3.206, 21.693], [7.826, 6.705, 21.683], [6.405, 6.936, 19.883], [4.092, 8.225, 20.074], [2.616, 8.453, 23.65], [3.988, 8.451, 22.178], [9.341, 8.544, 20.092], [0.076, 3.556, 19.314], [5.428, 4.951, 23.701], [7.868, 8.452, 23.638], [6.056, 2.878, 14.129], [1.217, 9.739, 20.018], [1.536, 0.859, 17.436], [0.174, 8.45, 23.698], [5.099, 3.201, 21.888], [7.915, 6.034, 16.036], [6.576, 10.2, 23.27], [9.239, 8.451, 22.168], [1.558, 2.245, 19.259], [8.985, 1.839, 19.918], [5.32, 6.625, 18.157], [5.1, 6.7, 21.886], [3.986, 4.951, 22.18], [2.574, 10.207, 21.694], [0.017, 0.041, 18.754], [9.86, 3.213, 11.714], [9.243, 3.544, 14.533], [9.25, 2.858, 16.335], [4.526, 7.819, 16.901], [4.361, 10.304, 12.737], [5.456, 4.664, 15.986], [1.182, 5.33, 19.216], [10.34, 4.191, 13.138], [0.901, 7.487, 14.82], [2.8, 7.24, 17.434], [7.826, 2.476, 13.951], [3.171, 2.123, 17.239], [1.222, 7.839, 19.637], [8.001, 7.321, 13.36], [8.962, 0.039, 16.042], [5.396, 2.186, 16.198], [5.426, 7.927, 12.842], [1.348, 8.037, 16.534], [7.763, 3.395, 17.608], [5.615, 3.479, 11.959]]}, "structure_after_r2SCAN": {"cell_angstrom": [10.5, 10.5, 29.0], "elements": "O O O O O O Si O Si Si Si O O O O O Si Si Si O O O O O O Si Si Si O O O Si O O O O Si O O O O Si O O O O Si Si O O Si Si O O Si O O O O O Si Si Si Si O O O Si O O O Si O O Hf O O Hf O Hf O O O Hf O Hf O O O O Hf O Hf Hf Hf Hf O O O O O O Hf O O O Hf O Hf O O O O Hf O O Hf Hf O O O Hf O O Hf O Hf O O O Hf Hf O O O Hf Hf O O O O Hf O O O O Ga Ga O O O Ga O O Ga O O O Ga Nd O Ga O Nd", "tags": "10111001101101000101001001100010000101111001000010001111001111100101010121112212222122111221211121121122211112112222121221122112211122122111222111111111111111111111", "positions_angstrom": [[8.064, 2.765, 9.778], [5.072, 6.774, 6.596], [3.551, 4.952, 11.079], [7.771, 4.505, 11.693], [0.723, 8.517, 12.277], [7.881, 7.636, 6.259], [1.552, 8.604, 6.602], [5.652, 9.203, 10.54], [3.206, 5.979, 9.786], [4.148, 9.952, 6.434], [8.081, 0.355, 11.791], [4.264, 7.219, 9.874], [2.979, 3.093, 6.504], [1.792, 0.446, 12.242], [3.766, 5.393, 8.326], [9.77, 1.144, 8.691], [4.413, 2.364, 6.735], [5.568, 9.38, 12.163], [8.202, 1.289, 9.095], [4.009, 4.845, 13.768], [1.189, 4.68, 8.086], [5.832, 3.13, 6.427], [7.654, 1.843, 12.228], [2.469, 7.542, 7.466], [9.342, 5.638, 5.538], [1.086, 7.223, 13.13], [3.358, 0.846, 11.984], [9.357, 4.074, 5.985], [6.7, 7.83, 8.451], [0.802, 9.751, 7.465], [1.577, 6.304, 9.832], [0.252, 5.694, 8.946], [4.373, 0.968, 5.887], [9.897, 6.681, 7.946], [2.63, 5.498, 6.003], [6.69, 6.774, 10.877], [3.447, 0.871, 8.888], [8.006, 1.644, 15.456], [0.645, 9.893, 10.076], [1.716, 4.064, 13.035], [6.252, 5.619, 13.409], [7.42, 2.819, 6.707], [1.883, 1.278, 8.705], [4.796, 7.112, 15.18], [0.444, 3.66, 5.897], [4.423, 2.023, 8.324], [1.805, 4.212, 6.629], [0.62, 0.262, 8.705], [7.028, 9.947, 12.594], [3.784, 10.035, 8.027], [9.432, 7.019, 6.406], [6.34, 7.835, 6.873], [3.836, 2.294, 12.372], [9.657, 5.006, 9.863], [5.825, 7.74, 9.874], [10.355, 6.129, 13.156], [8.34, 2.939, 5.299], [7.462, 1.465, 7.64], [2.476, 6.622, 12.635], [3.706, 0.597, 10.418], [2.868, 5.046, 12.628], [6.775, 6.897, 12.523], [5.15, 5.65, 14.636], [3.541, 6.37, 7.052], [8.438, 3.956, 7.383], [7.808, 0.183, 10.177], [2.795, 9.296, 5.729], [8.86, 3.855, 10.722], [5.598, 9.187, 6.309], [9.628, 0.07, 12.137], [0.24, 7.899, 5.862], [0.588, 10.012, 11.689], [7.967, 3.389, 21.525], [10.486, 1.443, 16.177], [2.94, 6.766, 19.237], [6.742, 9.114, 19.561], [7.966, 10.39, 21.525], [4.128, 1.635, 22.022], [10.458, 7.433, 17.1], [1.463, 6.884, 23.117], [8.01, 1.637, 23.482], [10.495, 6.886, 21.723], [10.494, 3.386, 21.725], [6.977, 5.436, 17.312], [2.757, 5.135, 23.493], [1.463, 3.384, 23.118], [8.223, 10.159, 17.345], [6.758, 5.068, 19.552], [6.675, 1.147, 19.121], [8.01, 5.136, 23.48], [6.717, 3.384, 23.112], [5.495, 3.334, 18.257], [9.38, 5.135, 22.009], [3.649, 3.149, 18.993], [10.079, 6.957, 18.962], [8.437, 10.441, 19.168], [0.317, 1.635, 23.538], [3.896, 5.083, 19.856], [1.906, 9.908, 16.179], [5.57, 1.634, 23.543], [5.072, 9.716, 17.214], [2.831, 10.391, 18.71], [1.463, 10.384, 23.118], [0.316, 5.136, 23.539], [2.716, 6.888, 21.536], [8.094, 6.908, 18.484], [9.264, 7.285, 14.787], [9.449, 5.11, 19.927], [7.268, 3.119, 19.405], [10.493, 10.384, 21.726], [9.304, 9.19, 14.926], [4.27, 1.579, 19.971], [5.241, 10.384, 21.73], [6.717, 6.883, 23.111], [2.758, 1.638, 23.494], [5.57, 8.633, 23.543], [5.039, 10.247, 19.1], [9.38, 1.635, 22.01], [10.501, 3.952, 17.263], [2.715, 3.389, 21.534], [7.968, 6.888, 21.524], [6.548, 7.123, 19.731], [4.242, 8.404, 19.92], [2.758, 8.637, 23.491], [4.129, 8.634, 22.02], [9.488, 8.742, 19.944], [0.227, 3.741, 19.124], [5.57, 5.134, 23.542], [8.009, 8.636, 23.479], [6.148, 2.967, 14.095], [1.358, 9.936, 19.852], [1.717, 1.003, 17.237], [0.316, 8.633, 23.54], [5.241, 3.384, 21.73], [8.046, 6.198, 15.89], [6.717, 10.383, 23.112], [9.381, 8.634, 22.009], [1.708, 2.436, 19.053], [9.135, 2.007, 19.767], [5.485, 6.818, 18.001], [5.242, 6.884, 21.728], [4.128, 5.134, 22.021], [2.715, 10.391, 21.535], [0.176, 0.225, 18.578], [10.01, 3.176, 11.63], [9.331, 3.672, 14.418], [9.393, 2.99, 16.195], [4.663, 7.99, 16.75], [4.326, 10.233, 12.715], [5.583, 4.756, 15.935], [1.317, 5.519, 19.056], [10.437, 4.246, 13.016], [1.025, 7.513, 14.723], [2.942, 7.423, 17.304], [7.918, 2.612, 13.842], [3.39, 2.235, 17.091], [1.368, 8.029, 19.52], [8.121, 7.399, 13.179], [9.123, 0.164, 15.872], [5.625, 2.294, 16.178], [5.519, 7.915, 12.801], [1.483, 8.18, 16.379], [7.908, 3.551, 17.47], [5.667, 3.599, 12.003]]}, "notes_on_the_results": {"known_limit": "Where our DFT code holds a lanthanide's 4f shell in the core, it uses pslibrary's PAW files with an added f projector. That projector was set by agreement with VASP, so a repeat in VASP isn't wholly independent. "}, "run_times": ["melt and quench of 2 cells with the learned potential PET-MAD, 64 runs (164 atoms): 2,640 to 5,559 s each on 4 vCPUs (AMD EPYC, Intel Xeon).", "r²SCAN relaxation in our DFT code, 128 runs (164 atoms): 117 to 1,167 s each on 16 vCPUs (AMD EPYC, Intel Xeon).", "HSE06 single point in our DFT code, 4 runs (164 atoms): 481 to 775 s each on 16 vCPUs (AMD EPYC, Intel Xeon)."]}